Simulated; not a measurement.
{"step": "Ru(hfac)(CO)* → Ru(hfac)* + CO*", "abbreviations": {"hfac": "hexafluoroacetylacetonate, C5HO2F6"}, "face": "Ru(0001)", "about": "Part of a network of reactions for the thermal atomic layer deposition of Ru on itself. The slab was cut from the crystal at rev-vdW-DF2's lattice (a = 2.711, c = 4.276 Å), and is 6.4 Å thick, with its lowest 50% of atoms held. In rev-vdW-DF2's tests of this slab with Cl, CO and an adatom, a finer k-mesh than the energies' moved an energy of adsorption by up to 0.01 eV (0.5%), a wider cell (where the site was the same) by 0.01 eV (0.6%), and more held layers by 0.07 eV (3.3%), where the percentages are of those energies' mean size.", "method": "Plane-wave PAW DFT in our DFT code. rev-vdW-DF2 made the structures and vibrations, from starts that learned potentials proposed, and r²SCAN+rVV10, optB88-vdW and RPBE are single points on those structures. optB88-vdW is close kin to rev-vdW-DF2, so their agreement shows little, and RPBE has no dispersion, so it binds large fragments too weakly. A star marks what is adsorbed. Each fragment is alone in its cell on a clean face, where a film that grows is crowded and rough. Energies are electronic, with no zero-point energy unless they say so. The slab is Ru100, with its lowest 50 atoms held, in a cell of 1.59 nm² by 27.5 Å, with a dipole correction. Its k-mesh is 2×2 shifted for structures and 3×3 shifted for energies, which are extrapolated from a Gaussian smearing of 0.2 eV. Each energy had a search for lower electronic states. rev-vdW-DF2's also tested for a magnet, and the other methods have spin only where it found one. Wavenumbers are with the slab held still, so by the reduced mass the stretch of a bond to one of its atoms is too low, by up to about half where that atom is much the lighter. Reactants and products are each at their lowest found, and apart, from runs that aren't among those timed here. Atoms count as bonded within 1.22 times the sum of their covalent radii plus 0.1 Å, and hollows of different stacking aren't told apart.", "search": "The learned potential PET-MAD began 18 scans and 40 guesses with the bonds half made, and refined the lowest, which it also tried at 24 other places. Another learned potential climbed from 32 copies of the lowest tops. DFT tried 3 of the lowest paths, and a lower one may exist. Moves between sites and conformers are taken to be faster than the step. One calculator jumped between all these structures, which is the likely cause of any warning on its trajectory's energy.", "known_errors": ["Against 15 barriers of small molecules on Ru, Rh, Ir and NiAl, derived from measurements (three are those of functionals that match molecular beams, one of them RPBE), the mean absolute error was 0.41 eV (46% of the mean size) in rev-vdW-DF2, 0.50 (55%) in r²SCAN+rVV10, 0.35 (39%) in optB88-vdW and 0.16 (18%) in RPBE. On average rev-vdW-DF2 put the 7 from the gas 0.56 eV (77%) too low, the 5 splittings on the surface 0.29 eV (31%) too low and the 3 recombinations 0.28 eV (22%) too high. In rev-vdW-DF2, 29 differences between them of over 0.2 eV (0.87 on average) were 58% off, and 86% had the right sign. So rev-vdW-DF2 missed our pass mark (0.2 eV and 25%, with differences under 50% off and 85% right in sign). RPBE met it. Trends between faces are barely tested. No measured case had a halogen, a precursor or a large ligand, or was on Mo or a silicide.", "In all 26 whole reactions that were checked against tabulated enthalpies (of metal halides, carbonyls and RuO₄), all four methods put the way from the gaseous precursor to the film too far uphill, by a mean 1.6 to 1.9 eV a molecule (47% to 57% of the mean size). Their spread doesn't show this error, and how it's shared among the steps is unknown.", "A random 162 steps were searched again on PET-MAD alone, about three times as hard and from another seed. In rev-vdW-DF2 its top was over 0.1 eV lower (about 14% of a typical barrier) in 24, and that much higher in 11. Only 10 of the lower ones were converged saddles that lead to the products, and those were at most 0.5 eV lower.", "As a test of the program alone, VASP made r²SCAN+rVV10 single points on the same structures for 1099 steps of smaller fragments without spin. Its barriers differed from our DFT code's by a mean 0.004 eV (0.6% of their mean size), and by at most 0.03."], "outcome": "The top is a saddle that was converged on DFT's forces, with a negative curvature along its mode. DFT relaxations from its two sides gave the structures before and after it. Those could stop at 0.05 eV/Å, so either may be a shelf and no true minimum.", "top_above_the_reactants_eV": {"rev-vdW-DF2": 0.32, "r²SCAN+rVV10": 0.21, "optB88-vdW": 0.34, "RPBE": 0.5, "range": "0.29 eV, 85% of their mean size (0.13 eV without RPBE)"}, "reaction_energy_eV": {"rev-vdW-DF2": 0.07, "r²SCAN+rVV10": -0.06, "optB88-vdW": 0.05, "RPBE": 0.11, "range": "0.17 eV, of values near zero (0.13 eV without RPBE)", "signs": "differ"}, "rates": {"about": "By transition-state theory, at kT/h over the highest in free energy of the top and the two sides, with no tunnelling, diffusion or count of equivalent paths. Where two fragments meet, a constant is per site, and is to be multiplied by both coverages. The adsorbate's atoms vibrate harmonically on a rigid slab, with imaginary modes and those under 50 cm⁻¹ raised to that, which understates the entropy of what is loosely bound.", "°C": [200, 300, 400], "forward": {"rev-vdW-DF2_zero_point_change_to_the_top_eV": 0.0, "rev-vdW-DF2_prefactor_over_the_top_at_300_°C_per_s": "1.3e+12", "log10_rate_constant_per_s": {"rev-vdW-DF2": [8.6, 9.3, 9.7], "r²SCAN+rVV10": [9.8, 10.2, 10.5], "optB88-vdW": [8.5, 9.1, 9.6], "RPBE": [6.7, 7.7, 8.3], "range": [3.1, 2.5, 2.2], "range_without_RPBE": [1.3, 1.1, 0.9]}}, "backward": {"rev-vdW-DF2_zero_point_change_to_the_top_eV": -0.02, "rev-vdW-DF2_prefactor_over_the_top_at_300_°C_per_s": "1.4e+12", "log10_rate_constant_per_s": {"rev-vdW-DF2": [9.6, 10.1, 10.4], "r²SCAN+rVV10": [9.4, 9.9, 10.2], "optB88-vdW": [9.3, 9.8, 10.1], "RPBE": [8.1, 8.8, 9.3], "range": [1.5, 1.3, 1.1], "range_without_RPBE": [0.3, 0.3, 0.3]}}}, "in_rev-vdW-DF2": {"apart": {"Ru(hfac)(CO)*": "Ru to 3 Ru; C to 1 Ru (×4); O to 2 Ru", "Ru(hfac)*": "Ru to 3 Ru; C to 1 Ru (×3); O to 1 Ru", "CO*": "C to 1 Ru"}, "along_the_path": {"before": {"eV_against_the_top_on_the_structures_mesh": -0.07, "parting_Ru1–C2_Å": 2.04, "bonded": "Ru to 4 Ru; C to 1 Ru (×4); O to 1 Ru (×2)"}, "top": {"eV_against_the_top_on_the_structures_mesh": 0.0, "parting_Ru1–C2_Å": 2.48, "bonded": "Ru to 4 Ru; C to 1 Ru (×4); O to 1 Ru (×2)"}, "after": {"eV_against_the_top_on_the_structures_mesh": -0.01, "parting_Ru1–C2_Å": 2.93, "bonded": "Ru to 4 Ru; C to 1 Ru (×4); O to 1 Ru (×2)"}}, "at_the_top": {"bonds_to_the_slab_Å": {"Ru1–Ru(s)": [2.33, 2.38, 2.77, 2.93], "C2–Ru(s)": [1.9], "O4–Ru(s)": [2.1], "C5–Ru(s)": [2.17], "C6–Ru(s)": [2.22], "C8–Ru(s)": [2.21], "O9–Ru(s)": [2.2]}, "own_bonds_Å": {"Ru1–C2": 2.48, "C2–O3": 1.17, "Ru1–O4": 2.28, "O4–C5": 1.4, "C5–C6": 1.48, "C6–C8": 1.44, "Ru1–O9": 2.06, "C8–O9": 1.39, "C8–C10": 1.53, "C10–F11": 1.35, "C10–F12": 1.38, "C10–F13": 1.35, "C5–C14": 1.53, "C14–F15": 1.35, "C14–F16": 1.36, "C14–F17": 1.36}, "bader_charge_e": -1.3, "bader_charges_e": {"Ru1": 0.51, "C2": 0.77, "O3": -1.09, "O4": -0.98, "C5": 0.41, "C6": -0.11, "C8": 0.45, "O9": -0.99, "C10": 1.72, "F11": -0.64, "F12": -0.63, "F13": -0.61, "C14": 1.73, "F15": -0.64, "F16": -0.61, "F17": -0.64}, "work_function_eV": {"clean": 5.29, "with_it": 5.47}, "d_band_centre_of_the_bonded_atoms_when_clean_eV": -1.46, "largest_move_of_a_slab_atom_Å": 0.24, "wavenumbers_cm-1": "55i 54 55 58 64 70 73 82 91 139 153 186 194 205 213 241 251 279 311 324 359 384 411 415 415 469 484 499 508 553 571 616 627 677 723 762 770 875 955 957 1028 1055 1083 1102 1144 1170 1206 1242 1388 1861 3046", "structure_Å": "Ru1 0.00 0.00 1.74; C2 -1.97 1.46 2.10; O3 -2.07 1.67 3.25; O4 -1.74 -1.46 1.88; C5 -1.67 -2.85 2.04; C6 -0.32 -3.45 2.15; H7 -0.34 -4.45 2.59; C8 0.99 -2.84 2.19; O9 1.34 -1.50 2.19; C10 2.02 -3.57 3.05; F11 1.84 -4.92 3.06; F12 3.30 -3.34 2.60; F13 1.98 -3.14 4.32; C14 -2.61 -3.29 3.16; F15 -3.88 -2.85 2.97; F16 -2.20 -2.78 4.36; F17 -2.65 -4.64 3.29; Ru(s) -1.00 -1.18 -0.06; Ru(s) -2.13 1.31 0.21; Ru(s) 1.94 -1.10 0.11; Ru(s) 0.64 1.45 0.04; Ru(s) -2.15 -3.48 0.02; Ru(s) 0.59 -3.50 0.12"}}, "notes": ["Whatever has over nine atoms other than H is in a wider cell than the rest. Each energy is taken against its own cell's clean slab."], "run_times": ["a search for a fragment's poses with the learned potential PET-MAD (117 atoms): 1,450 s on 16 vCPUs (Intel Xeon).", "a search for a step's saddles with the learned potential PET-MAD (117 atoms): 1,525 s on 16 vCPUs (AMD EPYC).", "rev-vdW-DF2 search for a saddle and its ends in our DFT code, with the learned potential PET-MAD choosing the steps, 2 runs (117 atoms): 704 to 11,609 s each on 16 vCPUs (AMD EPYC, Intel Xeon).", "rev-vdW-DF2 relaxation of a slab in our DFT code (100 atoms): 82 s on 16 vCPUs (AMD EPYC).", "rev-vdW-DF2 single point on a slab in our DFT code, with a search for lower electronic states, 2 runs (100 atoms): 43 to 1,062 s each on 16 vCPUs (AMD EPYC).", "r²SCAN+rVV10 single point on a slab in our DFT code, with a search for lower electronic states, 2 runs (100 to 117 atoms): 330 to 488 s each on 16 vCPUs (AMD EPYC).", "optB88-vdW single point on a slab in our DFT code, with a search for lower electronic states, 2 runs (100 to 117 atoms): 94 to 172 s each on 16 vCPUs (AMD EPYC).", "RPBE single point on a slab in our DFT code, with a search for lower electronic states, 2 runs (100 to 117 atoms): 73 to 135 s each on 16 vCPUs (AMD EPYC).", "searches for saddles and their ends with a learned potential, and not DFT (117 atoms): 13 s on one shared H100.", "a run of our DFT code that needed more memory (117 atoms): 2,979 s on 16 vCPUs (Intel Xeon).", "rev-vdW-DF2 single point on a slab in our DFT code, with a search for lower electronic states (117 atoms): 527 s on 32 vCPUs (AMD EPYC).", "rev-vdW-DF2 force constants of an adsorbate by finite differences in our DFT code, 3 runs (117 atoms): 1,226 to 5,133 s each on 16 vCPUs (AMD EPYC, Intel Xeon)."]}